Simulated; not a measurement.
{"formula": "TiZn7", "space_group": "R-3m", "property": "Bader charges", "method": {"name": "r²SCAN, with Bader's analysis of the density", "program": "our DFT code", "known_error": "In our tests on over 100 crystals, our DFT code's and VASP's mean charges of an element differed by 0.01 e in the median, and by about 0.3 e at most, in perchlorates, where our DFT code's match a calculation with all the electrons."}, "notes": ["Sites are numbered by element in the order of the structure's list, and are given only where an element's atoms differ by 0.05 e or more.", "A Bader charge is not an oxidation state: in a salt it's usually smaller, and in an alloy it also counts how the atoms share the space.", "Our own script averages the atoms' charges, and gives any maximum of the density on a bond between two like atoms of a non-metal or metalloid to those atoms.", "Electrons between the atoms, as in an electride, count as an atom's unless the density has a maximum there."], "values": {"mean_charges_e": {"Ti": 1.22, "Zn": -0.17}, "charges_of_unlike_sites_e": {"Zn1": -0.07, "Zn2": -0.06, "Zn3": -0.12, "Zn4": -0.4}, "mean_basin_volumes_Å3": {"Ti": 11.2, "Zn": 15.0}}, "structure": {"cell": {"a": 4.218, "c": 22.605}, "sites": [["Ti", "3a", 0, 0, 0], ["Zn", "3b", 0, 0, 0.5], ["Zn", "6c", 0, 0, 0.1241], ["Zn", "6c", 0, 0, 0.26], ["Zn", "6c", 0, 0, 0.384]], "relaxed_in": "r²SCAN", "starting_structure": "a calculated one from the Alexandria database"}, "ground_state": {"method": "r²SCAN", "program": "our DFT code", "energy_above_hull_meV_per_atom": 71, "magnetic_order": "none"}, "run_times": {"this_property": ["Our DFT code, r²SCAN single point with Bader charges (8 atoms, 864 k-points): 37 s on 4 vCPUs (Intel Xeon)."]}}